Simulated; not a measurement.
{"formula": "NbV5Cr6", "space_group": "Immm", "property": "electric field gradients and quadrupole couplings", "method": {"name": "r²SCAN", "program": "dft", "known_error": "In our tests on 74 crystals, none a known magnet or with a U, 83 quadrupole couplings lay typically 10% from the measured ones, but small ones can be far off, and in four salts with nearly degenerate d orbitals Fe's Mössbauer splittings were mostly 1.6 to 3 times too large."}, "notes": ["The gradients are for atoms at rest. Vzz is the tensor's principal value of largest size. A coupling is the size of eQVzz/h, for the isotope's tabulated quadrupole moment Q (Stone, IAEA, INDC(NDS)-0833, 2021). A site's number counts its element's sites in the structure's order.", "The gradients are those of the magnetic state, whose order, uneven filling of the orbitals or slight distortion can give a site a gradient or an asymmetry that the structure's symmetry forbids. Where it makes a site's atoms differ, the largest is given. An NQR line leaves out the hyperfine field of that order, which would split it.", "The remaining notes are on the crystal's structure and ground state.", "r²SCAN puts the magnetic metals Cr, Fe and Co too low in energy beside many of their compounds, so one that has been made can seem unstable, most of all where that element is among its competing phases.", "r²SCAN can give a metal moments that are too large, or that the real one lacks, and can choose the wrong order."], "values": {"sites": {"Nb": {"Vzz_1e21_V_per_m2": 1.37, "asymmetry": 0.52, "Vzz_axis": "along a", "isotope": "93Nb", "quadrupole_coupling_size_MHz": 10.6, "highest_NQR_line_MHz": 1.72}, "V1": {"Vzz_1e21_V_per_m2": -0.7, "asymmetry": 0.69, "isotope": "51V", "quadrupole_coupling_size_MHz": 0.883, "highest_NQR_line_MHz": 0.18}, "V2": {"Vzz_1e21_V_per_m2": 0.19, "asymmetry": 0.72, "isotope": "51V", "quadrupole_coupling_size_MHz": 0.243, "highest_NQR_line_MHz": 0.049}, "V3": {"Vzz_1e21_V_per_m2": -0.48, "asymmetry": 0.67, "isotope": "51V", "quadrupole_coupling_size_MHz": 0.608, "highest_NQR_line_MHz": 0.124}, "Cr1": {"Vzz_1e21_V_per_m2": 0.84, "asymmetry": 0.63, "isotope": "53Cr", "quadrupole_coupling_size_MHz": 3.04, "highest_NQR_line_MHz": 1.62}, "Cr2": {"Vzz_1e21_V_per_m2": 0.76, "asymmetry": 0.35, "isotope": "53Cr", "quadrupole_coupling_size_MHz": 2.77, "highest_NQR_line_MHz": 1.41}}}, "structure": {"cell": {"a": 4.208, "b": 5.968, "c": 12.647}, "sites": [["Nb", "2a", 0, 0, 0], ["V", "2d", 0.5, 0, 0.5], ["V", "4i", 0, 0, 0.333], ["V", "4j", 0.5, 0, 0.1688], ["Cr", "4h", 0, 0.242, 0.5], ["Cr", "8l", 0, 0.2538, 0.1696]], "relaxed_in": "r²SCAN", "starting_structure": "a calculated one from the Alexandria database"}, "ground_state": {"method": "r²SCAN", "program": "dft", "energy_above_hull_meV_per_atom": 80, "magnetic_order": "ferrimagnetic"}, "notes_on_the_results": {"notes": ["By Löwdin's projections, Nb's d orbitals hold 4.51 electrons, and dxy + dx²−y² − (dxz + dyz)/2 − dz² is −0.01, with z along the axis of Vzz. These counts move charge from anions to cations, so they compare only between sites with like neighbours, and to about 0.03 electron. A positive imbalance makes Vzz more positive, but uneven p orbitals, which aren't counted, often outweigh it.", "At V1, V2, V3, Cr1 and Cr2, a coarser mesh of k-points may change the gradient by up to a quarter, or by 0.04 × 10²¹ V/m² where it is small."]}, "run_times": {"this_property": ["r²SCAN single point with electric field gradients, 2 runs (12 atoms, spin-polarised): 48 s (540 k-points) and 94 s (1,125 k-points) on 16 vCPUs (Intel Xeon).", "r²SCAN single point (12 atoms, 540 k-points, spin-polarised): 1.9 min on 16 vCPUs (Intel Xeon).", "Together these used 67 vCPU-minutes."]}}